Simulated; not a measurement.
{"formula": "CeMgTl", "space_group": "P-62m", "property": "electric field gradients and quadrupole couplings", "method": {"name": "r²SCAN", "program": "dft", "known_error": "In our tests on 74 crystals, none a known magnet or with a U, 83 quadrupole couplings lay typically 10% from the measured ones, but small ones can be far off, and in four salts with nearly degenerate d orbitals Fe's Mössbauer splittings were mostly 1.6 to 3 times too large."}, "notes": ["The gradients are for atoms at rest. Vzz is the tensor's principal value of largest size. A coupling is the size of eQVzz/h, for the isotope's tabulated quadrupole moment Q (Stone, IAEA, INDC(NDS)-0833, 2021). A site's number counts its element's sites in the structure's order.", "Spin–orbit coupling is left out, which can move the gradients at and beside Ce and Tl. In our tests it moved some heavy elements' by next to nothing, and Bi's in Bi₂Se₃ by over half.", "We haven't compared a gradient at Tl1 and Tl2 with measurement, so the known error doesn't cover it.", "The gradients are those of the magnetic state, whose order, uneven filling of the orbitals or slight distortion can give a site a gradient or an asymmetry that the structure's symmetry forbids. Where it makes a site's atoms differ, the largest is given. An NQR line leaves out the hyperfine field of that order, which would split it.", "The remaining notes are on the crystal's structure and ground state.", "r²SCAN leaves the 4f electron of trivalent Ce at the Fermi level, which can make an insulator a metal. A partly filled 4f shell has several states in r²SCAN, and a calculation can end in one that is up to 0.1 eV per atom above the lowest.", "r²SCAN can give a metal moments that are too large, or that the real one lacks, and can choose the wrong order."], "caution": "Some of these results are doubtful; see the notes after them.", "values": {"sites": {"Ce": {"Vzz_1e21_V_per_m2": null}, "Mg": {"Vzz_1e21_V_per_m2": -0.38, "asymmetry": 0.19, "Vzz_axis": "at right angles to c", "isotope": "25Mg", "quadrupole_coupling_size_MHz": 1.84, "highest_NQR_line_MHz": 0.549}, "Tl1": {"Vzz_1e21_V_per_m2": -1.66, "asymmetry": 0.0}, "Tl2": {"Vzz_1e21_V_per_m2": -23.1, "asymmetry": 0.0}}}, "structure": {"cell": {"a": 7.777, "c": 4.794}, "sites": [["Ce", "3f", 0.4262, 0, 0], ["Mg", "3g", 0.7584, 0, 0.5], ["Tl", "1a", 0, 0, 0], ["Tl", "2d", "1/3", "2/3", 0.5]], "relaxed_in": "r²SCAN", "starting_structure": "a measured one from the Crystallography Open Database"}, "ground_state": {"method": "r²SCAN", "program": "dft", "energy_above_hull_meV_per_atom": 0, "magnetic_order": "antiferromagnetic"}, "notes_on_the_results": {"notes": ["In 10²¹ V/m², Vzz comes out as +10.5 (asymmetry 0.77) at Ce. That isn't given as a value, since the f shell may be partly filled, and this calculation can't be relied on for which of its orbitals are filled.", "At Tl1 and Tl2, a coarser mesh of k-points may change the gradient by up to a quarter, or by 0.04 × 10²¹ V/m² where it is small.", "The remaining notes are on the crystal's structure and ground state.", "Spin–orbit coupling takes the ground state's density of states at the Fermi level from 0.06 to 0.09 per eV per atom."]}, "run_times": {"this_property": ["r²SCAN single point with electric field gradients, 2 runs (18 atoms, spin-polarised): 98 s (294 k-points) and 1.7 min (448 k-points) on 16 vCPUs (AMD EPYC)."]}}